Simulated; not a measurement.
{"formula": "MnNi2CuN", "space_group": "P4/mmm", "property": "optical response and colour of a metal", "method": {"name": "r²SCAN", "program": "dft", "known_error": "In our tests on 21 metals, its reflectance near 633 nm missed the measured one by 4 percentage points in the median, but by 19 to 28 in copper, TiN and AuAl₂, and in an earlier test by 38 in VN."}, "notes": ["The spectrum is that of independent particles, without local fields or spin–orbit coupling. The free electrons' damping isn't calculated, but taken as 0.1 eV. The transitions between bands are smeared by 0.1 eV, and their lifetimes, which would smooth peaks and dips, are left out.", "A reflectance is a flat surface's at normal incidence, and the colour is that of its mirror reflection in daylight. They and ε are means over polarisations. The film is free-standing and has that mean ε, and the sunlight is AM1.5G. The sphere is far smaller than the wavelength, and a value for a range is a mean over photon energy.", "r²SCAN puts the filled d bands of Cu too high, so any transitions from them begin too low, in a true metal by some tenths of an eV. These are the figures of the magnetic order that is given, and can change much with that order. The plasma energy and colour can be far off if the moments are false.", "The lowest plasmon is taken as the first energy at which ε₁ rises through zero with an ε₂ under 2, or under 5 if that zero is sharp. The strongest peak of energy loss can lie far higher. Over 8 eV ε₁ often grazes zero, so the plasmon can be many eV wide, and another zero could have counted. Its energy hasn't been tested against measurement.", "The remaining notes are on the crystal's structure and ground state.", "r²SCAN can give a metal moments that are too large, or that the real one lacks, and can choose the wrong order."], "values": {"unscreened_plasma_energy_of_free_electrons_eV": 2.3, "least_unscreened_plasma_energy_over_polarisations_eV": 2.24, "polarisation_of_plasmon_and_onset": "none, as they are those of the mean ε", "lowest_plasmon_eV": 11.98, "interband_onset_eV": null, "reflectance_percent": {"450 nm": 43, "550 nm": 45, "633 nm": 55, "650 nm": 54}, "permittivity_at_633_nm": {"ε1": 0.19, "ε2": 21}, "interband_ε2": {"0.5 eV": 57, "0.75 eV": 34, "1 eV": 22, "1.25 eV": 22, "1.5 eV": 18, "2 eV": 20, "3 eV": 12, "5 eV": 9.4}, "colour_CIELAB": {"L*": 74, "a*": 8, "b*": 5, "C*": 9}, "sunlight_absorbed_by_an_opaque_piece_percent": 49, "daylight_through_a_10_nm_film_percent": 32, "width_of_hyperbolic_range_eV": 0.0, "absorption_of_a_small_sphere_in_water_um2_per_um3": {"400 to 700 nm": 17, "700 to 1350 nm": 6.1}, "mean_interband_ε2_from_800_to_2500_nm": 28}, "structure": {"cell": {"a": 3.747, "c": 3.819}, "sites": [["Mn", "1a", 0, 0, 0], ["Ni", "2e", 0, 0.5, 0.5], ["Cu", "1c", 0.5, 0.5, 0], ["N", "1b", 0, 0, 0.5]], "relaxed_in": "r²SCAN", "starting_structure": "a calculated one from the Alexandria database"}, "ground_state": {"method": "r²SCAN", "program": "dft", "energy_above_hull_meV_per_atom": 56, "magnetic_order": "antiferromagnetic"}, "notes_on_the_results": {"notes": ["The free electrons' plasma energy is 2.30 eV (2.3 across c and 2.2 along c). The mean ε₁ first rises through zero at 0.97 eV, but with an ε₂ of 23 that is too damped to count as a plasmon. The lowest zero that is sharp, or has little loss, is the plasmon at 11.98 eV.", "The mean ε₂ of the transitions between bands is already over 1 at 0.3 eV, the lowest energy that is looked at, so no onset is given. A clear window, in which it stays under 1 just above the plasmon, is looked for only where the plasmon lies under 5 eV.", "At 633 nm, by axis, ε is 2.0 + 22i across c and −3.5 + 20i along c. Depending on the polarisation, it reflects 53% across c and 57% along c, a contrast of 4 points.", "The absorption of a small sphere of it in water has no strong, clear peak between 0.5 and 5 eV, but rises to 49 μm² per μm³ by 5 eV. The sphere's plasmon needs ε₁ near −3.5 and a small ε₂.", "From 0.60 eV to 1.07 eV, ε₁ is negative for one polarisation and positive for another, and that is the widest of several such stretches. But to count as hyperbolic it has to be larger in size than ε₂ in both, and no such range is 0.05 eV wide. Within that stretch it comes nearest at 0.76 eV, where ε is −16 + 34i across c and 15 + 34i along c."]}, "run_times": {"this_property": ["r²SCAN single point with independent-particle optics (10 atoms, 784 k-points, 392-point k-mesh for the optics, 143 bands, k·p interpolation between the k-points, spin-polarised): 3.0 min on 4 vCPUs (AMD EPYC)."]}}